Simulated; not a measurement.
{"formula": "MnRh3Al2", "space_group": "P4/mmm", "property": "plasma frequency and Fermi velocity", "method": {"name": "r²SCAN", "program": "The DFT code and BoltzTraP2 26.3.1", "known_error": "In our tests on 28 metals, its plasma frequencies missed the measured ones by 13% in the median and were mostly too high, most of all in the magnets Fe and FeSn, at 1.7 and 2.6 times the measured."}, "notes": ["BoltzTraP2 interpolated the bands from 338 irreducible k-points. The sums over the Fermi surface are at 300 K, without spin–orbit coupling. The plasma frequency is Drude's, unscreened. All electrons are taken to have one mean free path λ, which isn't calculated. Correlations that make electrons heavier are left out.", "These are the figures of the magnetic order that is given, and can change much with that order.", "The remaining notes are on the crystal's structure and ground state.", "r²SCAN can give a metal moments that are too large, or that the real one lacks, and can choose the wrong order."], "structure": {"cell": {"a": 2.998, "c": 9.016}, "sites": [["Mn", "1a", 0, 0, 0], ["Rh", "1d", 0.5, 0.5, 0.5], ["Rh", "2h", 0.5, 0.5, 0.1758], ["Al", "2g", 0, 0, 0.3322]], "relaxed_in": "r²SCAN", "starting_structure": "a calculated one from the Alexandria database"}, "values": {"plasma_frequency_eV": 3.84, "rms_fermi_velocity_1e5_m_per_s": 5.47, "resistivity_times_mean_free_path_1e-16_ohm_m2": 20.4, "lowest_plasma_frequency_eV": 2.32, "highest_plasma_frequency_eV": 4.41, "resistivity_times_mean_free_path_along_best_axis_1e-16_ohm_m2": 15.9, "resistivity_times_mean_free_path_along_worst_axis_1e-16_ohm_m2": 48.1}, "ground_state": {"method": "r²SCAN", "program": "dft", "energy_above_hull_meV_per_atom": 15, "magnetic_order": "antiferromagnetic"}, "notes_on_the_results": {"notes": ["The plasma frequency is 4.41 eV in the ab plane and 2.32 along c, with a root mean square of 3.84. On their own k-mesh, these sums have 0.25 states per eV and atom at the Fermi level.", "The resistivity times λ is 15.9 × 10⁻¹⁶ Ω m² in the ab plane and 48.1 along c, with a harmonic mean of 20.4.", "The remaining notes are on the crystal's structure and ground state.", "The crystal lies 15 meV per atom above another structure of this formula, one built by analogy with a form of MnNi₃Al₂, in space group P-3m1."]}, "run_times": {"this_property": ["r²SCAN single point with band energies, 5 runs (12 atoms, 576 k-points, spin-polarised): from 22 s (bands at 63 k-points) to 31 s (bands at 320 k-points) on 16 vCPUs, summing to 2.2 min.", "BoltzTraP2, band interpolation and Boltzmann transport, 3 runs (12 atoms): from 8 s (24 bands, 63 irreducible k-points) to 11 s (26 bands, 338 irreducible k-points) on 4 vCPUs (Intel Xeon), summing to 28 s.", "Together these used 37 vCPU-minutes."]}}